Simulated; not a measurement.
{"formula": "Na2Sb2(C2O4)F6", "space_group": "C2/c", "property": "lattice thermal conductivity", "of": {"temperature_K": 300}, "method": {"name": "the phonons' Boltzmann equation with three-phonon, four-phonon and isotope scattering, and wave-like tunnelling between branches, on forces from r²SCAN", "program": "The DFT code, phono3py 4.13 and FourPhonon 1.3, with our own scripts for the force constants", "known_error": "In our tests near 300 K, some in PBEsol, crystals that were too anharmonic for this method or had imaginary modes came out at 0.3 to 4 times the measured value."}, "notes": ["An element's sites are numbered in the order in which the structure lists them.", "Wavevectors q are in the reciprocal axes of the conventional cell.", "The values leave out spin–orbit coupling.", "The remaining notes are on the crystal's structure and ground state.", "The gap in r²SCAN is typically 20 to 30% too narrow, by our tests."], "caution": "Some of these results are doubtful; see the notes after them.", "structure": {"cell": {"a": 17.191, "b": 6.349, "c": 8.217, "beta": 97.93}, "sites": [["Na", "8f", 0.2094, 0.1151, 0.3225], ["Sb", "8f", 0.1055, 0.3772, 0.8901], ["C", "8f", 0.0322, 0.0729, 0.4719], ["O", "8f", 0.0288, 0.2641, 0.5045], ["O", "8f", 0.0833, 0.0131, 0.897], ["F", "8f", 0.1335, 0.3079, 0.1223], ["F", "8f", 0.1925, 0.411, 0.4564], ["F", "8f", 0.1966, 0.2338, 0.8116]], "relaxed_in": "r²SCAN", "starting_structure": "a measured one from the Crystallography Open Database"}, "values": {"conductivity_W_per_m_K": null}, "ground_state": {"method": "r²SCAN", "program": "dft", "energy_above_hull_meV_per_atom": 29, "magnetic_order": "none"}, "notes_on_the_results": {"notes": ["The conductivity isn't settled, since the calculation gives its phonons a mean width of 11.3% of their frequencies, which is too wide for the method, whose limit is 8%. That width may be the method's error, since the crystal has stiff bonds, with phonons up to 1682 cm⁻¹, and where such bonds swing, as in a molecular ion, this method can overstate four-phonon scattering. Without four-phonon scattering, whose calculated rates are unsure once they are so high, the mean width would be 5.8%. The fitted force constants give no imaginary phonon.", "The solution itself came to 0.84 W/(m K), as a mean over directions. That and the figures below may be far off, and count as no values. In our tests, crystals that were too anharmonic mostly came out at 0.4 to 0.9 times their measured conductivities, but CuI at 4 times. The force constants were fitted to the forces in 70 randomly displaced supercells, with Born charges found by perturbation theory with r²SCAN.", "By direction, the solution came to 0.95 W/(m K) along a, 0.99 along b and 0.65 along c, and its principal values are 0.53, 0.99 and 1.01. The lowest lies 21° from the normal to a and b.", "The heat capacity is 2.27 MJ/(m³ K). In displacements as large as classical thermal motion's, the cubic forces are 15% of the harmonic ones. The strongest bonds set that figure, which says little of a loosely held atom. Over all the modes, most of which carry little heat, the phonons' widths are on average 11.3% of their frequencies, and would be 5.8% without four-phonon scattering. Four-phonon collisions make 29% of the scattering of those that carry the heat.", "Half of the heat is carried by phonons below 32 cm⁻¹, and nine tenths below 192, in a spectrum that reaches 1682 and whose widest gap runs from 892 to 1326. Half is carried by free paths of over 5.4 nm, in modes that hold 0.60% of the heat capacity. Half is carried by phonons that are faster than 1.9 km/s, and half by those that live longer than 2.6 ps. These medians follow whichever modes still carry the heat, so more scattering can raise them.", "By frequency, in steps of 50 cm⁻¹ from zero, the shares of the heat are 67, 15, 4, 5, 3, 1 and 2%, with 4% above 350. By branch, counted from the lowest at each wavevector, the first 6 carry 21, 30, 14, 2, 4 and 2%, and the other 90 together 28%.", "These are the 8 modes with the largest shares of the heat on this mesh of 150 wavevectors, each with its number of equivalent wavevectors, its frequency, speed and lifetime, and their joint share: branch 2 at q = (0, 0, 1/5), ×2, 16 cm⁻¹, 3.1 km/s, 7.3 ps, 4.7%; branch 2 at q = (1/3, 1/5, 0), ×4, 29 cm⁻¹, 2.5 km/s, 5.0 ps, 4.1%; branch 3 at q = (1/3, 0, 0), ×2, 28 cm⁻¹, 4.4 km/s, 4.5 ps, 4.0%; branch 2 at q = (1/3, 0, 0), ×2, 15 cm⁻¹, 2.5 km/s, 14 ps, 3.8%; branch 3 at q = (0, 0, 1/5), ×2, 24 cm⁻¹, 2.9 km/s, 6.4 ps, 3.3%; branch 2 at q = (1/3, 0, 1/5), ×2, 19 cm⁻¹, 3.0 km/s, 6.2 ps, 2.9%; branch 2 at q = (0, 1/5, 0), ×2, 28 cm⁻¹, 2.4 km/s, 4.7 ps, 2.5%; branch 1 at q = (0, 1/5, 1/5), ×4, 25 cm⁻¹, 2.0 km/s, 4.6 ps, 2.4%. The modes nearest Γ also stand for the longer waves that the mesh misses, so their shares, and those of the lowest frequencies, depend on the mesh. The four-phonon rates are sampled at random, so the lifetime and share of a mode that is scattered mostly that way can be far off.", "It would be 22% higher without four-phonon scattering, the same with one isotope of each element, and the same by relaxation times. Tunnelling between modes gives 60% of it, or 0.51 W/(m K), which is left out of the shares of the heat above. Our own correction for the longest sound waves, which phono3py's mesh samples poorly, gives 7% of the conductivity. In grains of 100 nm, whose walls scatter every phonon, it is 0.81 W/(m K), or 96% as much. That includes 0.51 W/(m K) of tunnelling, which was calculated again with the walls' scattering added to the modes' widths. Of the heat in those grains, tunnelling aside, half is carried below 35 cm⁻¹ and nine tenths below 205, and the lowest three branches carry 62%. With tunnelling, the conductivity within such a grain is 0.91 W/(m K) along a, 0.96 along b and 0.62 along c. Tunnelling isn't calculated again for the mean values without four-phonon scattering and with one isotope of each element, but is held at 0.51 W/(m K).", "By the fitted force constants, the lowest optical mode at Γ is 43 cm⁻¹, moving the atoms mostly along b, with 52% of its kinetic energy on Sb and 30% on F (16% on F2 and 11% on F3); and the lowest mode of the waves that double the cell, at q = (0, 0, 1/2), is 33 cm⁻¹, with 51% of its kinetic energy on Sb, 26% on F (12% on F2) and 11% on O. Under 40 cm⁻¹ the fit can be off by tens of cm⁻¹, and can hide a weak instability. A mode can be low because its atoms are heavy, so these shares needn't show which atom is held most loosely.", "At 300 K its phonons are strongly damped. Heat then also shifts their frequencies, which is left out, and can change the value by a third or more. The widths and the four-phonon share may be too high, and the conductivity too low, since the crystal has stiff bonds, with phonons up to 1682 cm⁻¹, and where such bonds swing, as in a molecular ion, this method can overstate four-phonon scattering.", "A separate calculation of its harmonic spectrum, by frozen waves, found no imaginary mode at its own wavevectors."]}, "run_times": {"this_property": ["Drawing of randomly displaced supercells: 4 s on 4 vCPUs (AMD EPYC).", "r²SCAN single point, 74 runs: from 5 s (96 atoms, 2 k-points) to 51 s (96 atoms, 2×2×2 k-mesh) on 16 vCPUs, summing to 26 min.", "r²SCAN DFPT permittivity and Born charges with their ground state (32 atoms, 24 k-points, further k-points of its own for the field's response): 32 s on 16 vCPUs (Intel Xeon).", "phono3py and FourPhonon, phonon Boltzmann transport with three-phonon scattering and randomly sampled four-phonon processes, after a fit of force constants to given forces (32 atoms, 150 three-phonon q-points): 11 min on 16 vCPUs (AMD EPYC).", "Together these used 10 vCPU-hours."]}}